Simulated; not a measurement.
{"formula": "BaPdIrO6", "space_group": "P312", "property": "band gap and magnetic moments under pressure", "method": {"name": "r²SCAN, from cells of slightly less and more volume with the shape and atoms relaxed, at 0 K", "program": "dft", "known_error": "In our tests of r²SCAN on nine mostly stiff crystals without moments, the gap's dE/d ln V was on average 1.0 eV from the measured one and its dE/dP 7 meV per GPa, though a soft crystal's error per GPa can be many times that, and those tests say nothing of a magnet's slopes."}, "notes": ["The slopes leave out spin–orbit coupling, which can change them.", "The remaining notes are on the crystal's structure and ground state.", "The magnetic orders were compared without spin–orbit coupling, which is strong on Ir, and can change which is lowest.", "r²SCAN can choose the wrong magnetic order, or give one to a crystal that really has none."], "caution": "Some of these results are doubtful; see the notes after them.", "values": {"gap_slope_with_pressure_meV_per_GPa": -3.7, "gap_slope_with_log_volume_eV": 0.35, "least_direct_gap_slope_with_log_volume_eV": -0.04, "log_moment_slope_with_log_volume": 0.13, "hydrostatic_bulk_modulus_GPa": 93.5}, "structure": {"cell": {"a": 5.228, "c": 5.766}, "sites": [["Ba", "1a", 0, 0, 0], ["Pd", "1d", "1/3", "2/3", 0.5], ["Ir", "1f", "2/3", "1/3", 0.5], ["O", "6l", 0.3784, 0.0094, 0.6859]], "relaxed_in": "r²SCAN", "starting_structure": "a calculated one from the Alexandria database"}, "ground_state": {"method": "r²SCAN", "program": "dft", "energy_above_hull_meV_per_atom": 11, "band_gap_eV": 0.6, "band_gap_with_spin_orbit_eV": 0.58, "magnetic_order": "antiferromagnetic"}, "notes_on_the_results": {"notes": ["With 2% less and more volume (steps of 0.02 in ln V), and the shape and atoms relaxed, in the same magnetic order, the pressure changes by +1.95 and −1.79 GPa, which is a bulk modulus of 93.5 GPa. Each 1% of volume changes a by 0.21% and c by 0.59%.", "The r²SCAN gap changes by −8 meV when squeezed and by +6 meV when stretched, so dE/d ln V is 0.35 eV and dE/dP is −3.7 meV per GPa.", "The least direct gap changes by −1 meV when squeezed and by −2 meV when stretched, so its dE/d ln V is −0.04 eV and its dE/dP is 0.5 meV per GPa. The two sides differ, so that slope is rough.", "The integral of the spin density's size, which is 0.34 μB per atom, changes by −0.28% when squeezed and by +0.26% when stretched, so d ln m/d ln V is 0.13.", "A slope of under 1 eV in the volume is within the method's error, so even its sign is unsure.", "The remaining notes are on the crystal's structure and ground state.", "Without a U, the gap in r²SCAN of a compound with moments on an open d shell can be several times too narrow."]}, "run_times": {"this_property": ["r²SCAN relaxation in a fixed cell, 7 runs (18 atoms, 196 k-points, spin-polarised): from 23 s (2 steps) to 36 s (4 steps) on 16 vCPUs (AMD EPYC), summing to 3.3 min.", "r²SCAN single point with band energies, 3 runs (18 atoms, 196 k-points, bands at 31 k-points, spin-polarised): 32 to 34 s each on 16 vCPUs (AMD EPYC), summing to 1.7 min.", "Together these used 80 vCPU-minutes."]}}